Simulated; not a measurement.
{"title": "Selective deposition: binding and first reactions of Y(MeCp)₃ [tris(methylcyclopentadienyl)yttrium] on amorphous SiO₂ with 4.1 OH per nm²", "notation": "A star marks what is bound to the surface. MeCp is methylcyclopentadienyl.", "series": [{"series": "Selective deposition: Y(MeCp)₃ [tris(methylcyclopentadienyl)yttrium] on each surface", "what_changes": "the surface"}, {"series": "Selective deposition: each precursor on amorphous SiO₂ with 4.1 OH per nm²", "what_changes": "the precursor"}], "method": {"slab": "The slab was cut from a glass that the learned potential PET-MAD-S 1.6 quenched from the melt, and that r²SCAN+rVV10 relaxed to zero stress. Its lower part is held, and the cut bonds there are capped with H or OH. That potential chose which silanols to condense, and annealed the top, and r²SCAN+rVV10 then chose among several forms. For this record DFT relaxed all but the 34 held atoms of the slab's 101 (Si₂₉H₁₂O₆₀), in a periodic cell of 12.05 by 12.04 Å at 91° (1.45 nm²) that is 32.5 Å high.", "dft": "Plane-wave PAW DFT, with a cutoff of 540 eV (around which the plane waves fade out), the Γ point alone, Gaussian smearing of 0.01 eV and a dipole correction. Each gas is one molecule in a box, at the same cutoff. Structures were converged on r²SCAN+rVV10's own forces, to 0.03 eV/Å unless a doubt says otherwise, by our optimiser, in which a learned potential only chooses the next point. Each energy is then a single point with a search for lower electronic states, magnetic ones included. The values in HSE06-D3(BJ), optB88-vdW, rev-vdW-DF2 and ωB97M-V are such single points on r²SCAN+rVV10's structures, and not those methods' own minima or saddles.", "search_for_poses": "Poses of the whole molecule were proposed by the learned potential PET-MAD-S 1.6.0 and another learned potential, from 240 starts and by brief heating. DFT relaxed 6 of the lowest. The bound state is the lowest that stayed whole, of those and of the reactions' own starts, and a lower one may exist.", "search_for_reactions": "The sorts of reaction were chosen by rule, from the molecule's groups and the face's sites. Each was searched with the potential PET-MAD (PET-MAD-S 1.6, learned from r²SCAN without spin), with D3(BJ) added, from many docked starts at a few sites of each kind and from the lowest poses, by climbing from half-made bonds and by driving them. A second search with a learned potential proposed further paths. DFT followed the likeliest paths of the likeliest sorts, going by their tops and by how firmly their products are held. A product is its own path's, and a lower one may lie at another site. A saddle has a negative curvature in DFT, and was followed down on both sides. No barrier was searched for between the gas, the bound state and a path's own start. A lower path, or another reaction altogether, may exist.", "warnings": "The optimiser's points go through the program's interface for dynamics, which can warn of a trajectory's energy whenever the search jumps to an unrelated structure. A real change of electronic state at a given structure shows against its single point, and is then listed as a doubt.", "states": "All of these are r²SCAN+rVV10's, unless a key names another method. An atom's number is its place in the cell, and a bonded neighbour is any atom within about 1.3 times the sum of the covalent radii, which at a saddle can be a mere contact. Energies count from the surface before the step, with any arriving gas far away. An imaginary wavenumber is from DFT's curvature along a direction that the optimiser's model gave, so its size is a lower limit. A slab's gap and edges are those of the whole thin slab at its k-points, surface states and underside included, so they aren't the material's own. Where a molecule has no bound empty level, its LUMO is a state of its box. The dipole is the whole cell's, and is positive where its positive end is on top. Lists of vibrations hold the other atoms still, and so can give a smaller imaginary one. Positions are those of the molecule and the atoms that hold it, with the vacuum along +z."}, "known_errors": ["This method's transition states missed our check against measurements: r²SCAN+rVV10 put 18 of 19, mostly of small molecules on silicon and metals, lower against the gas than experiments do, and was off by 0.38 eV on average (76% of their mean size, or 3.7 decades in a rate at 250 °C), and rev-vdW-DF2 by 0.30 eV (59%). A second check judged r²SCAN+rVV10's mean errors by pass marks that we fixed beforehand. Its measurements are mostly of small molecules, and its desorptions mostly of weakly bound ones, near 200 K. The 55 free-energy barriers to desorption from metals were 22% off, mostly too high, which passes, but is no better than guessing one value for all (rev-vdW-DF2 was 30% off, mostly too low, and misses). Without Au and Ag r²SCAN+rVV10's error is 32%, which would miss. The 31 on bare oxides and graphite were 18% off, which passes (rev-vdW-DF2 was 29% off, and misses). The 20 prefactors of desorption were 1.5 decades off, mostly too high, which only just passes, but is no better than guessing one value for all. The 16 free-energy barriers to a first reaction on metals were 26% off, mostly too low, which misses (rev-vdW-DF2 was 26% off, mostly too low, and misses). The 14 free-energy barriers to a layer's decomposition on metals were 51% off, mostly too high, which misses, and is no better than guessing one value for all (rev-vdW-DF2 was 50% off, and misses). The worst was four times too high, in a perfect layer that left its fragments no free site, and 3 more layers gave no value. The 10 chances that a precursor reacts at a collision were 4.2 decades off, too high in 8, which misses, and is no better than guessing one value for all (rev-vdW-DF2 was 4.0 decades off, too high in 8, and misses). About half of those references are our estimates from the dose that saturates a face, whereas the calculation is for its best site. The 12 chances that H₂ or CH₄ reacts at a collision with a metal were 1.6 decades off, too high in 12, which passes (rev-vdW-DF2 was 1.0 decades off, too high in 10, and passes). The 43 full layers' densities were 27% off, which misses. On metals the outcome was right for 42 of 43 molecules that react on heating, and 18 of 27 that leave whole, which misses. Another 5 of its slowest cases hadn't ended. No rate was checked for a precursor of Mo, Ru or Hf, on a native oxide, or for any precursor on a layer.", "In r²SCAN+rVV10, 39 bound states moved by 0.02 eV on average (1% of the binding), and by 0.2 eV at most. The tops of 34 fastest reactions moved by 0.11 eV (11% of the barrier): four were lower by 0.1 to 0.5 eV, and three were higher, the worst by 0.8 and 1.2 eV. Once a slower reaction's top fell by 0.5 eV, which made it the fastest. Both searches share their potentials and their rules for sites, so they can miss the same path.", "Outside the rates, energies are electronic ones, extrapolated to no smearing, with no zero-point, thermal or entropy terms and no spin–orbit coupling. They hold for this slab and coverage, and the slab's size wasn't varied for this case.", "The face is one ideal slab, without steps, defects or impurities other than any that its description names, and it carries one such molecule in each cell.", "These are calculated steps on ideal slabs, and no forecast of whether or where a film grows, even where the methods agree. A rule that we built on such steps called 22 of 50 published cases of selective deposition rightly (44%), where always saying “no selectivity” gets 25.", "The SiO₂ slab isn't in its lowest form. The values here count from the slab as it was prepared, unless they say otherwise."], "doubts": ["This is one patch of 1.5 nm² of one glass, whose sites differ from each other and from other patches'. It has strained small rings, and hollows about 5 Å deep."], "binding": {"value": {"quantity": "adsorption energy, which is negative where it binds. With its sign turned it's the barrier to desorption, if none lies in the way of adsorption", "eV": {"r²SCAN+rVV10": -1.41, "HSE06-D3(BJ)": -1.43, "optB88-vdW": -1.73, "rev-vdW-DF2": -1.25, "ωB97M-V": -1.54}, "agreement": "The slab's 5 methods with dispersion agree on the sign, and span 0.48 eV, or 34% of r²SCAN+rVV10's value."}, "relaxed_poses_above_the_lowest_in_r²SCAN+rVV10_eV": "0.00, 0.06, 0.14, 0.17, 0.21, 0.22. These are the relaxations' own energies, before any search for a lower magnetic state.", "held_by": "1 bond between its Y and the face's O", "shortest_distances_Å": {"its Y to the face's O": 2.7}, "its_most_stretched_bond": "Y–C, by 6%", "states": {"the surface alone": {"bonded_neighbours_Å": {"O98": "H99 0.98, Si74 1.59", "H99": "O98 0.98"}, "bader_charges_e": {"O98": -1.49, "H99": 0.66}, "gap_eV": {"r²SCAN+rVV10": 6.22, "HSE06-D3(BJ)": 7.34}, "band_edges_from_the_vacuum_eV": {"r²SCAN+rVV10": {"highest_filled": -8.15, "lowest_empty": -1.93}, "HSE06-D3(BJ)": {"highest_filled": -9.09, "lowest_empty": -1.75}}, "dipole_e_Å": -0.49}, "the free molecule": {"bonded_neighbours_Å": {"Y102": "15 C at 2.65 to 2.72"}, "bader_charges_e": {"Y102": 1.95}, "homo_lumo_gap_eV": {"r²SCAN+rVV10": 2.8, "HSE06-D3(BJ)": 3.53}}, "the bound molecule": {"bonded_neighbours_Å": {"O98": "H99 0.98, Si74 1.63, Y102 2.70", "H99": "O98 0.98", "Y102": "15 C at 2.62 to 2.86, O98 2.70"}, "bader_charges_e": {"O98": -1.49, "H99": 0.65, "Y102": 1.98, "sum over the atoms from the gas": 0.05}, "gap_eV": {"r²SCAN+rVV10": 2.51, "HSE06-D3(BJ)": 3.11}, "dipole_e_Å": -0.78}}, "vibrations": {"method": "r²SCAN+rVV10, harmonic, with imaginary wavenumbers written as negative", "moving_atoms": "C18H22OY", "zero_point_energy_less_the_reactants_eV": 0.06, "wavenumbers_per_cm": [3446, 3262, 3252, 3242, 3230, 3214, 3213, 3212, 3196, 3194, 3193, 3186, 3167, 3108, 3099, 3098, 3068, 3067, 3065, 3011, 3010, 3007, 1527, 1522, 1515, 1500, 1499, 1492, 1480, 1476, 1466, 1442, 1434, 1433, 1419, 1416, 1405, 1401, 1399, 1393, 1381, 1379, 1368, 1268, 1263, 1260, 1258, 1256, 1255, 1098, 1092, 1083, 1079, 1069, 1066, 1063, 1057, 1052, 1049, 1047, 1042, 1040, 987, 985, 983, 954, 951, 948, 896, 889, 881, 870, 868, 865, 846, 841, 838, 793, 786, 776, 770, 767, 763, 748, 726, 653, 649, 640, 639, 634, 626, 626, 623, 619, 345, 337, 332, 325, 325, 316, 303, 273, 265, 246, 242, 221, 217, 211, 204, 185, 181, 158, 154, 147, 131, 125, 122, 100, 92, 76, 59, 52, 46, 36, 35, 27]}, "positions_Å": "Si74 19.15 13.94 14.87; O98 18.69 14.88 16.13; H99 19.13 15.75 16.11; Y102 16.41 15.11 17.56; C103 17.86 17.42 17.87; C104 16.56 17.94 17.94; C105 16.02 19.08 17.13; C106 15.93 17.35 19.06; C107 16.88 16.53 19.73; C108 18.07 16.56 18.98; H109 18.61 17.73 17.16; H110 14.95 19.24 17.32; H111 16.53 20.00 17.40; H112 16.16 18.94 16.05; H113 14.92 17.56 19.40; H114 16.71 15.99 20.64; H115 18.99 16.05 19.23; C116 16.06 13.49 19.71; C117 17.45 13.35 19.45; C118 18.57 13.64 20.39; C119 17.57 12.74 18.18; C120 16.28 12.47 17.68; C121 15.34 12.93 18.63; H122 15.63 13.90 20.61; H123 18.39 14.53 21.00; H124 19.51 13.77 19.86; H125 18.71 12.80 21.08; H126 18.51 12.49 17.70; H127 16.06 11.98 16.74; H128 14.27 12.86 18.55; C129 14.47 16.43 16.10; C130 15.42 16.02 15.14; C131 16.33 16.89 14.32; C132 15.33 14.61 15.05; C133 14.33 14.15 15.92; C134 13.81 15.28 16.60; H135 14.29 17.45 16.41; H136 15.86 17.85 14.09; H137 16.58 16.40 13.37; H138 17.27 17.12 14.83; H139 15.92 13.99 14.38; H140 14.08 13.12 16.10; H141 13.07 15.26 17.39"}, "reactions": [{"sort": "exchange of its MeCp with the face's O–H", "equation": "O–H* + Y(MeCp)₃ → O–Y(MeCp)₂* + MeCpH", "reacting_bonds": {"where_the_path's_search_began": "at an OH bonded to one Si, with that group's own hydrogen", "bonds_to_form": ["H93–C116", "Y102–O92"], "bonds_to_break": ["O92–H93"], "bonds_free_to_break_or_stay": ["Y102–C116", "Y102–C117", "Y102–C119", "Y102–C120", "Y102–C121"]}, "outcome": "One saddle was found on the path. The product has a lower form, which a learned potential found and DFT relaxed, and the way to it wasn't calculated.", "values": [{"quantity": "barrier, from the bound molecule to the highest saddle", "eV": {"r²SCAN+rVV10": 0.54, "HSE06-D3(BJ)": 0.57, "optB88-vdW": 0.61, "rev-vdW-DF2": 0.51, "ωB97M-V": 0.81}, "agreement": "The slab's 5 methods with dispersion span 0.30 eV, or 56% of r²SCAN+rVV10's value."}, {"quantity": "energy of the highest saddle, from the reactants apart", "eV": {"r²SCAN+rVV10": -0.87, "HSE06-D3(BJ)": -0.86, "optB88-vdW": -1.13, "rev-vdW-DF2": -0.75, "ωB97M-V": -0.73}, "agreement": "The slab's 5 methods with dispersion agree on the sign, and span 0.40 eV, or 46% of r²SCAN+rVV10's value."}, {"quantity": "reaction energy with all the products on the surface, from the reactants apart", "eV": {"r²SCAN+rVV10": -1.69, "HSE06-D3(BJ)": -1.79, "optB88-vdW": -2.06, "rev-vdW-DF2": -1.6, "ωB97M-V": -1.76}, "agreement": "The slab's 5 methods with dispersion agree on the sign, and span 0.46 eV, or 27% of r²SCAN+rVV10's value."}, {"quantity": "reaction energy with the by-product in the gas, from the reactants apart", "eV": {"r²SCAN+rVV10": -0.75, "HSE06-D3(BJ)": -0.91, "optB88-vdW": -1.02, "rev-vdW-DF2": -0.77, "ωB97M-V": -0.79}, "agreement": "The slab's 5 methods with dispersion agree on the sign, and span 0.27 eV, or 36% of r²SCAN+rVV10's value."}, {"quantity": "the same, with the product in its settled form", "eV": {"r²SCAN+rVV10": -1.3, "HSE06-D3(BJ)": -1.4, "optB88-vdW": -1.59, "rev-vdW-DF2": -1.3, "ωB97M-V": -1.37}, "agreement": "The slab's 5 methods with dispersion agree on the sign, and span 0.29 eV, or 22% of r²SCAN+rVV10's value."}, {"quantity": "desorption energy of the by-product, which includes the surface's relaxation afterwards, with no barrier searched for", "eV": {"r²SCAN+rVV10": 0.94, "HSE06-D3(BJ)": 0.88, "optB88-vdW": 1.04, "rev-vdW-DF2": 0.83, "ωB97M-V": 0.96}, "agreement": "The slab's 5 methods with dispersion agree on the sign, and span 0.21 eV, or 22% of r²SCAN+rVV10's value."}], "states": [{"state": "the path's start", "is": "a minimum", "energy_eV": -1.07, "lengths_Å": {"H93–C116": 1.88, "Y102–O92": 2.51, "O92–H93": 0.99, "Y102–C116": 2.84, "Y102–C117": 2.87, "Y102–C119": 2.76, "Y102–C120": 2.67, "Y102–C121": 2.75}, "bonded_neighbours_Å": {"O92": "H93 0.99, Si71 1.63, Y102 2.51", "H93": "O92 0.99", "Y102": "O92 2.51, 15 C at 2.65 to 2.87", "C116": "H122 1.08, C121 1.41, C117 1.43, Y102 2.84", "C117": "C119 1.40, C116 1.43, C118 1.50, Y102 2.87", "C119": "H126 1.08, C117 1.40, C120 1.42, Y102 2.76", "C120": "H127 1.08, C121 1.41, C119 1.42, Y102 2.67", "C121": "H128 1.08, C120 1.41, C116 1.41, Y102 2.75"}, "bader_charges_e": {"O92": -1.49, "H93": 0.6, "Y102": 1.98, "C116": -0.22, "C117": -0.1, "C119": -0.12, "C120": -0.18, "C121": -0.12, "sum over the atoms from the gas": 0.08}, "gap_eV": {"r²SCAN+rVV10": 2.73, "HSE06-D3(BJ)": 3.32}, "dipole_e_Å": -0.64}, {"state": "the saddle", "is": "a saddle", "energy_eV": -0.87, "lengths_Å": {"H93–C116": 1.4, "Y102–O92": 2.34, "O92–H93": 1.23, "Y102–C116": 2.97, "Y102–C117": 3.17, "Y102–C119": 3.0, "Y102–C120": 2.76, "Y102–C121": 2.79}, "angles_deg": {"O92–H93–C116": 171, "Y102–C116–H93": 52, "H93–O92–Y102": 77, "C116–Y102–O92": 58, "C117–Y102–O92": 67, "C119–Y102–O92": 93, "C120–Y102–O92": 104, "C121–Y102–O92": 82}, "imaginary_wavenumber_per_cm": 1019, "bonded_neighbours_Å": {"O92": "H93 1.23, Si71 1.60, Y102 2.34", "H93": "O92 1.23, C116 1.40, Y102 2.39", "Y102": "O92 2.34, H93 2.39, 13 C at 2.64 to 2.97", "C116": "H122 1.09, H93 1.40, C121 1.44, C117 1.45, Y102 2.97", "C117": "C119 1.38, C116 1.45, C118 1.49", "C119": "H126 1.08, C117 1.38, C120 1.43", "C120": "H127 1.08, C121 1.39, C119 1.43, Y102 2.76", "C121": "H128 1.08, C120 1.39, C116 1.44, Y102 2.79"}, "bader_charges_e": {"O92": -1.51, "H93": 0.44, "Y102": 2.01, "C116": -0.24, "C117": -0.06, "C119": -0.09, "C120": -0.17, "C121": -0.12}, "gap_eV": {"r²SCAN+rVV10": 3.14, "HSE06-D3(BJ)": 3.84}, "dipole_e_Å": -0.36}, {"state": "the path's end", "is": "a minimum", "energy_eV": -1.69, "lengths_Å": {"H93–C116": 1.09, "Y102–O92": 2.13, "O92–H93": 2.53, "Y102–C116": 3.6, "Y102–C117": 4.01, "Y102–C119": 3.71, "Y102–C120": 3.0, "Y102–C121": 2.87}, "bonded_neighbours_Å": {"O92": "Si71 1.58, Y102 2.13", "H93": "C116 1.09", "Y102": "O92 2.13, 12 C at 2.63 to 3.00", "C116": "H93 1.09, H122 1.10, C121 1.49, C117 1.50", "C117": "C119 1.35, C118 1.48, C116 1.50", "C119": "H126 1.08, C117 1.35, C120 1.46", "C120": "H127 1.08, C121 1.36, C119 1.46, Y102 3.00", "C121": "H128 1.08, C120 1.36, C116 1.49, Y102 2.87"}, "bader_charges_e": {"O92": -1.58, "H93": 0.06, "Y102": 2.02, "C116": 0.0, "C117": -0.02, "C119": -0.04, "C120": -0.1, "C121": -0.14}, "gap_eV": {"r²SCAN+rVV10": 3.11, "HSE06-D3(BJ)": 3.89}, "dipole_e_Å": -0.05}, {"state": "the surface after the step", "is": "a minimum", "lengths_Å": {"Y102–O92": 2.1}, "bonded_neighbours_Å": {"O92": "Si71 1.58, Y102 2.10", "Y102": "O92 2.10, 10 C at 2.61 to 2.67"}, "bader_charges_e": {"O92": -1.58, "Y102": 2.04}, "gap_eV": {"r²SCAN+rVV10": 3.48, "HSE06-D3(BJ)": 4.22}, "band_edges_from_the_vacuum_eV": {"r²SCAN+rVV10": {"highest_filled": -5.6, "lowest_empty": -2.12}, "HSE06-D3(BJ)": {"highest_filled": -6.04, "lowest_empty": -1.82}}, "dipole_e_Å": -0.07}, {"state": "the leaving gas", "is": "a molecule of C₆H₈", "lengths_Å": {"H93–C116": 1.1}, "bonded_neighbours_Å": {"H93": "C116 1.10", "C116": "H122 1.10, H93 1.10, C121 1.50, C117 1.50", "C117": "C119 1.35, C118 1.49, C116 1.50", "C119": "H126 1.08, C117 1.35, C120 1.46", "C120": "H127 1.08, C121 1.35, C119 1.46", "C121": "H128 1.08, C120 1.35, C116 1.50"}, "bader_charges_e": {"H93": 0.02, "C116": 0.01, "C117": -0.03, "C119": -0.04, "C120": -0.04, "C121": -0.05}, "homo_lumo_gap_eV": {"r²SCAN+rVV10": 3.97, "HSE06-D3(BJ)": 4.78}}, {"state": "the settled product", "bonded_neighbours_Å": {"O92": "Si71 1.57, Y102 2.19", "Y102": "O92 2.19, O100 2.50, 10 C at 2.62 to 2.68"}, "bader_charges_e": {"O92": -1.59, "Y102": 2.06}, "gap_eV": {"r²SCAN+rVV10": 3.6, "HSE06-D3(BJ)": 4.26}, "dipole_e_Å": -0.42}], "vibrations_at_its_top": {"method": "r²SCAN+rVV10, harmonic, with imaginary wavenumbers written as negative", "moving_atoms": "C18H22OY", "zero_point_energy_less_the_reactants_eV": -0.08, "wavenumbers_per_cm": [3255, 3233, 3225, 3216, 3211, 3208, 3200, 3199, 3192, 3185, 3171, 3163, 3117, 3102, 3097, 3074, 3068, 3048, 3018, 3011, 2989, 1550, 1523, 1521, 1502, 1499, 1497, 1484, 1479, 1476, 1475, 1451, 1442, 1441, 1421, 1416, 1413, 1404, 1401, 1395, 1383, 1377, 1360, 1269, 1265, 1260, 1259, 1256, 1224, 1110, 1107, 1098, 1079, 1070, 1069, 1063, 1056, 1053, 1044, 1040, 1035, 1018, 990, 988, 985, 957, 956, 944, 905, 903, 879, 875, 867, 862, 860, 850, 843, 828, 823, 798, 782, 763, 762, 747, 666, 648, 646, 634, 630, 628, 625, 619, 609, 461, 344, 336, 334, 331, 319, 300, 282, 259, 253, 241, 227, 221, 190, 189, 184, 166, 154, 146, 140, 133, 110, 87, 85, 78, 68, 61, 61, 40, 37, 31, 27, -999]}, "positions_Å": {"the saddle": "Si71 10.30 0.74 14.52; O92 11.20 0.88 15.84; H93 11.70 -0.16 16.27; Y102 12.34 1.60 17.75; C103 11.22 2.02 20.11; C104 11.67 3.30 19.73; C105 12.65 4.16 20.47; C106 10.89 3.70 18.61; C107 9.97 2.67 18.32; C108 10.16 1.63 19.25; H109 11.60 1.45 20.95; H110 13.14 4.87 19.81; H111 12.14 4.73 21.25; H112 13.42 3.56 20.96; H113 10.96 4.65 18.12; H114 9.23 2.67 17.53; H115 9.61 0.71 19.29; C116 12.23 -1.26 16.95; C117 11.26 -1.37 18.01; C118 9.82 -1.71 17.80; C119 11.89 -1.00 19.19; C120 13.27 -0.73 18.91; C121 13.50 -0.94 17.56; H122 12.16 -1.87 16.05; H123 9.29 -0.90 17.28; H124 9.31 -1.87 18.75; H125 9.71 -2.61 17.20; H126 11.41 -0.92 20.15; H127 14.02 -0.47 19.65; H128 14.45 -0.90 17.05; C129 14.55 3.09 17.90; C130 15.03 1.94 17.23; C131 16.15 1.07 17.70; C132 14.38 1.89 15.98; C133 13.54 3.03 15.85; C134 13.67 3.78 17.04; H135 14.89 3.44 18.87; H136 17.09 1.62 17.64; H137 16.26 0.18 17.08; H138 16.02 0.75 18.74; H139 14.53 1.13 15.22; H140 12.94 3.25 14.98; H141 13.21 4.73 17.27", "the surface after the step": "Si71 10.35 0.70 14.53; O92 11.26 0.87 15.80; Y102 12.25 1.81 17.40; C103 11.56 1.48 19.92; C104 11.64 2.88 19.77; C105 12.54 3.80 20.52; C106 10.63 3.26 18.85; C107 9.89 2.10 18.48; C108 10.48 1.00 19.13; H109 12.19 0.88 20.57; H110 12.88 4.64 19.91; H111 12.01 4.23 21.38; H112 13.42 3.28 20.91; H113 10.41 4.28 18.55; H114 9.05 2.08 17.81; H115 10.15 -0.03 19.04; C129 14.57 2.96 17.92; C130 14.90 1.81 17.15; C131 15.71 0.65 17.61; C132 14.38 2.02 15.85; C133 13.75 3.28 15.81; C134 13.86 3.87 17.09; H135 14.85 3.12 18.95; H136 16.74 0.75 17.25; H137 15.34 -0.30 17.21; H138 15.75 0.58 18.69; H139 14.47 1.33 15.02; H140 13.30 3.72 14.92; H141 13.55 4.86 17.39"}}], "rates": {"about": "Rates are by transition-state theory, from each named method's energies on r²SCAN+rVV10's structures, with a value for each temperature. The spread is the range of the methods' logarithms. rev-vdW-DF2 and optB88-vdW are close kin, so their agreement shows little. Gases are ideal, with their translation, rigid rotation, symmetry number and spin. Calculated vibrations are r²SCAN+rVV10's harmonic ones, of the whole molecule and of the surface's light atoms that it engages. A small imaginary one counts as real, and any under 50 cm⁻¹ is raised to that. Every site is taken to cover 0.2 nm², to match the calculated one, to ignore its neighbours and to trap each molecule that strikes it while it's empty. Desorption follows from that by detailed balance. “At once” marks a constant over kT/h, about 10¹³ s⁻¹, where this theory fails and no spread is given. A reaction's rate is how fast an unreacted site is converted for good, if that were its only reaction. A product can fall back until its by-product leaves, or until a further step uses it up, which is assumed to take a second. Only the time that a site spends unreacted is counted, so a rate can exceed that step's. The rate includes the wait for a molecule, so it can't exceed the collisions, and methods that all reach that limit may still differ on the barrier. Tunnelling, other conformers and a weakly bound molecule's free gliding are left out, so the spread isn't the whole error. These are single steps on an ideal face, and not rates of growth.", "celsius": [150, 250, 350, 450], "gas_pressure_Pa": 10, "log10_collisions_with_a_site_per_second": [4.2, 4.1, 4.1, 4.0], "the_whole_molecule": {"vibrations": "calculated", "entropy_of_adsorption_J_per_mol_K_at_250_C_and_1_bar": -222, "desorption": {"log10_prefactor_per_second_at_250_C": 19.5, "arrhenius_activation_energy_eV_at_250_C": {"r²SCAN+rVV10": 1.29, "rev-vdW-DF2": 1.13, "optB88-vdW": 1.61, "HSE06-D3(BJ)": 1.3, "ωB97M-V": 1.41}, "log10_rate_constant_per_second": {"r²SCAN+rVV10": [4.1, 7.1, 9.1, 10.5], "rev-vdW-DF2": [6.0, 8.6, 10.3, 11.5], "optB88-vdW": [0.2, 3.9, 6.4, 8.2], "HSE06-D3(BJ)": [3.9, 6.9, 8.9, 10.3], "ωB97M-V": [2.6, 5.8, 8.0, 9.6], "spread": [5.8, 4.7, 3.9, 3.3]}}, "log10_share_of_sites_taken_if_it_did_not_react": {"r²SCAN+rVV10": [-0.3, -3.0, -5.0, -6.4], "rev-vdW-DF2": [-1.8, -4.5, -6.2, -7.5], "optB88-vdW": [0.0, -0.2, -2.4, -4.1], "HSE06-D3(BJ)": [-0.2, -2.8, -4.8, -6.3], "ωB97M-V": [0.0, -1.7, -3.9, -5.5], "spread": [1.8, 4.3, 3.8, 3.4]}}, "reactions": [{"equation": "O–H* + Y(MeCp)₃ → O–Y(MeCp)₂* + MeCpH", "vibrations": "calculated", "over_its_transition_state_from_the_bound_molecule": {"log10_prefactor_per_second_at_250_C": 12.8, "arrhenius_activation_energy_eV_at_250_C": {"r²SCAN+rVV10": 0.41, "rev-vdW-DF2": 0.38, "optB88-vdW": 0.48, "HSE06-D3(BJ)": 0.44, "ωB97M-V": 0.68}, "log10_rate_constant_per_second": {"r²SCAN+rVV10": [7.9, 8.9, 9.5, 10.0], "rev-vdW-DF2": [8.3, 9.2, 9.8, 10.2], "optB88-vdW": [7.1, 8.2, 9.0, 9.5], "HSE06-D3(BJ)": [7.6, 8.6, 9.3, 9.8], "ωB97M-V": [4.8, 6.3, 7.4, 8.1], "spread": [3.5, 2.9, 2.4, 2.1]}}, "log10_reverse_rate_constant_per_second": {"r²SCAN+rVV10": [3.8, 5.5, 6.6, 7.4], "rev-vdW-DF2": [3.4, 5.1, 6.3, 7.1], "optB88-vdW": [2.5, 4.4, 5.7, 6.6], "HSE06-D3(BJ)": [2.6, 4.4, 5.7, 6.6], "ωB97M-V": [1.4, 3.5, 4.9, 5.9], "spread": [2.4, 2.0, 1.7, 1.5]}, "desorption_of_its_by_product": {"log10_prefactor_per_second_at_250_C": 17.6, "arrhenius_activation_energy_eV_at_250_C": {"r²SCAN+rVV10": 0.82, "rev-vdW-DF2": 0.71, "optB88-vdW": 0.92, "HSE06-D3(BJ)": 0.75, "ωB97M-V": 0.84}, "log10_rate_constant_per_second": {"r²SCAN+rVV10": [7.9, 9.8, 11.0, 11.9], "rev-vdW-DF2": [9.2, 10.8, 11.9, 12.7], "optB88-vdW": [6.7, 8.8, 10.2, 11.2], "HSE06-D3(BJ)": [8.6, 10.4, 11.5, 12.3], "ωB97M-V": [7.6, 9.5, 10.8, 11.7], "spread": [2.5, 2.0, 1.7, 1.5]}}, "log10_chance_that_a_colliding_molecule_reacts_before_it_leaves": {"r²SCAN+rVV10": [0.0, 0.0, -0.1, -0.6], "rev-vdW-DF2": [0.0, -0.1, -0.6, -1.4], "optB88-vdW": [0.0, 0.0, 0.0, 0.0], "HSE06-D3(BJ)": [0.0, 0.0, -0.1, -0.6], "ωB97M-V": [0.0, -0.1, -0.8, -1.5], "spread": [0.0, 0.1, 0.8, 1.5]}, "log10_rate_per_site_per_second": {"r²SCAN+rVV10": [4.2, 4.1, 3.9, 3.4], "rev-vdW-DF2": [4.1, 4.0, 3.4, 2.7], "optB88-vdW": [4.2, 4.1, 4.1, 4.0], "HSE06-D3(BJ)": [4.2, 4.1, 3.9, 3.4], "ωB97M-V": [4.1, 4.0, 3.3, 2.6], "spread": [0.1, 0.1, 0.8, 1.4]}}]}, "run_times": ["placing of the adsorbate's starts, by geometry alone: 9 s on 4 vCPUs (AMD EPYC).", "relaxations with a learned potential, and not DFT, 2 runs (141 atoms): 2 to 65 s each on one shared H100.", "anneals by molecular dynamics, and relaxations with a learned potential, and not DFT, 2 runs (127 to 141 atoms): 25 to 37 s each on one shared H100.", "search for poses with the learned potential PET-MAD-S 1.6.0 and D3 (141 atoms): 2,777 s on 16 vCPUs (AMD EPYC).", "r²SCAN+rVV10 relaxation, with the learned potential PET-MAD choosing the steps, 11 runs (101 to 141 atoms): 36 to 304 s each on 16 vCPUs (AMD EPYC, Intel Xeon).", "r²SCAN+rVV10 single point, with a search for lower electronic states, 9 runs (101 to 141 atoms): 47 to 297 s each on 16 vCPUs (AMD EPYC, Intel Xeon).", "r²SCAN+rVV10 relaxation of a molecule in the DFT code, with the learned potential PET-MAD choosing the steps (40 atoms): 80 s on 16 vCPUs (AMD EPYC).", "r²SCAN+rVV10 single point of a molecule in the DFT code, with a search for lower electronic states (40 atoms): 80 s on 16 vCPUs (AMD EPYC).", "search for the step's paths with the learned potential PET-MAD and D3(BJ) (141 atoms): 8,975 s on 16 vCPUs (AMD EPYC).", "first guesses at the step's saddles with the learned potential PET-MAD and D3(BJ) (141 atoms): 804 s on 16 vCPUs (AMD EPYC).", "searches for saddles and their ends with a learned potential, and not DFT, 3 runs (141 atoms): 38 to 294 s each on one shared H100.", "turning groups about their bonds, with no energies: 3 s on 4 vCPUs (Intel Xeon).", "checks of the proposed structures with the learned potential PET-MAD and D3(BJ) (141 atoms): 1,002 s on 8 vCPUs (AMD EPYC).", "r²SCAN+rVV10 search for saddles and their ends in the DFT code, with the learned potential PET-MAD choosing the steps (141 atoms): 1,073 s on 32 vCPUs (AMD EPYC).", "r²SCAN+rVV10 relaxation of a molecule in the DFT code, with the learned potential PET-MAD choosing the steps (14 atoms): 36 s on 8 vCPUs (Intel Xeon).", "r²SCAN+rVV10 single point of a molecule in the DFT code, with a search for lower electronic states (14 atoms): 59 s on 8 vCPUs (Intel Xeon).", "rev-vdW-DF2 single point, with a search for lower electronic states, 3 runs (101 to 141 atoms): 30 to 233 s each on 16 vCPUs (AMD EPYC, Intel Xeon).", "optB88-vdW single point, with a search for lower electronic states, 3 runs (101 to 141 atoms): 29 to 135 s each on 16 vCPUs (AMD EPYC, Intel Xeon).", "HSE06-D3(BJ) single point, with a search for lower electronic states, 2 runs (127 to 141 atoms): 323 to 461 s each on 16 vCPUs (AMD EPYC, Intel Xeon).", "ωB97M-V single point, with a search for lower electronic states, 2 runs (127 to 141 atoms): 729 to 1,242 s each on 16 vCPUs (AMD EPYC, Intel Xeon).", "rev-vdW-DF2 single point of a molecule in the DFT code, with a search for lower electronic states (40 atoms): 25 s on 16 vCPUs (AMD EPYC).", "optB88-vdW single point of a molecule in the DFT code, with a search for lower electronic states (40 atoms): 27 s on 16 vCPUs (AMD EPYC).", "HSE06-D3(BJ) single point of a molecule in the DFT code, with a search for lower electronic states (40 atoms): 151 s on 16 vCPUs (Intel Xeon).", "ωB97M-V single point of a molecule in the DFT code, with a search for lower electronic states (40 atoms): 661 s on 16 vCPUs (Intel Xeon).", "rev-vdW-DF2 single point of a molecule in the DFT code, with a search for lower electronic states (14 atoms): 16 s on 8 vCPUs (AMD EPYC).", "optB88-vdW single point of a molecule in the DFT code, with a search for lower electronic states (14 atoms): 16 s on 8 vCPUs (AMD EPYC).", "HSE06-D3(BJ) single point of a molecule in the DFT code, with a search for lower electronic states (14 atoms): 20 s on 8 vCPUs (AMD EPYC).", "ωB97M-V single point of a molecule in the DFT code, with a search for lower electronic states (14 atoms): 56 s on 8 vCPUs (AMD EPYC).", "HSE06-D3(BJ) single point, with a search for lower electronic states (101 atoms): 13 s on one H200.", "ωB97M-V single point, with a search for lower electronic states (101 atoms): 31 s on one H200.", "rev-vdW-DF2 single points on 4 structures in the DFT code, with a search for lower electronic states (141 atoms): 596 s on 16 vCPUs (Intel Xeon).", "optB88-vdW single points on 4 structures in the DFT code, with a search for lower electronic states (141 atoms): 216 s on 16 vCPUs (AMD EPYC).", "HSE06-D3(BJ) single points on 4 structures in the DFT code, with a search for lower electronic states (141 atoms): 773 s on 16 vCPUs (AMD EPYC).", "ωB97M-V single points on 4 structures in the DFT code, with a search for lower electronic states (141 atoms): 5,487 s on 16 vCPUs (Intel Xeon).", "r²SCAN+rVV10 force constants by finite differences in the DFT code, 14 runs (40 to 141 atoms): 111 to 3,131 s each on 16 vCPUs (AMD EPYC, Intel Xeon).", "r²SCAN+rVV10 force constants by finite differences in the DFT code (14 atoms): 974 s on 8 vCPUs (Intel Xeon)."]}